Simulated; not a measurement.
{"material": "KAu3Sn3", "space_group": "Pmmn (59)", "method": "Plane-wave PAW DFT in our DFT code, on a perfect, fully ordered crystal, which may really be disordered, or stable only at another pressure or temperature. The main method, r²SCAN, relaxed it at 0 K within its space group, and searched its primitive cell for a lower electronic or magnetic state. Its Fermi surface is in r²SCAN, PBEsol, LAK (the meta-GGA of Lebeda, Aschebrock and Kümmel), HSE06 and r²SCAN with spin–orbit coupling, all from that structure and any moments, with no further search. Spin–orbit coupling is left out unless it's named. The interpolated bands were cut into sheets at a row of energies, for a thermal mean at 295 K, and Chambers's formula was summed over the electrons' semiclassical orbits on them, without magnetic breakdown. Except in any section on phonons, the scattering isn't calculated. Every state is assumed to have either the same mean free path λ or the same relaxation time, whose size then cancels from the weak-field Hall coefficient. In r²SCAN, PBEsol, LAK, HSE06 and r²SCAN with spin–orbit coupling the sheets are the program's coarser ones, since the run with the usual ones failed. The Hall tensors for assumed scattering in r²SCAN, PBEsol, LAK, HSE06 and r²SCAN with spin–orbit coupling, at 295 K, and any bands' parts of them, come instead from further runs, in which our own code summed the weak-field limit of Chambers's formula over the sheets' triangles, with no orbits. Those sheets were cut at the usual accuracy, though in PBEsol, LAK, HSE06 and r²SCAN with spin–orbit coupling without the program's optional refinement.", "definitions": "The Hall tensor R is that of E = (R B) × J, and is negative for electrons. Its mean is a third of its trace. The Hall density is 1/|eR|, from that mean, and counts the carriers only for a single round pocket. ρλ is the resistivity times an equal path, and its mean is that of the mean conductivity. The Hall mobility is the size of the mean R over the mean resistivity, so in an anisotropic metal it mixes directions. It's left out where the anisotropy is extreme, or puts it above the mobility for every choice of axes. The ballistic conductance is per area of the named plane. x lies along a, y in the plane of a and b, and z at right angles to both.", "tests": "Our tests, as shares of a Hall tensor's largest component (or of 0.5e-10 m³/C, if that is more), for assumed scattering: in the main method, finer meshes and sheets moved about 4,000 metals' tensors at 0 K by a median 0.3%, about one in 100 by over 10%, and the worst by 56%. Our own sum over the triangles stands in for the orbits where the usual sheets failed, where ρλ differs over tenfold between directions, or where the tensors at 0 and 295 K lie very far apart. In PBEsol, VASP with BoltzTraP2 repeated 131 cells of up to 8 atoms within a median 2.5% for equal paths and 5% for equal times, though a tenth were over about 20% off, and the worst 73%. The finer settings moved the mean transverse magnetoresistance at 100 T nm by a median 0.3% of itself and up to 20%, where it's over 0.001%. HSE06's k-mesh is twice as coarse as the others', and neither it nor the phonons' meshes were tested.", "lab_check": "Our Hall coefficients missed their lab check, which was fixed beforehand for equal paths. In 15 nonmagnetic compounds at room temperature, two of them silicides and none an aluminide, the main method's differed from the measured ones by a median 59%, with one sign wrong, and 5 of 14 elements' signs were wrong too. For equal times the compounds' differed by 57%, with no sign wrong. With the phonons' own scattering they differed by 39%, with no sign wrong, in the 14 that gave a value. Most of the measurements are of films or were read off figures, and three doubtful ones were left out. Other studies of three of our worst misses, which we looked for only afterwards, differ from those used by up to tenfold and lie nearer to ours, so these figures may overstate our errors up to twofold.", "doubts": ["Some of these results are doubtful; see the notes after them."], "with_the_phonons'_scattering": "Its phonons weren't calculated, so its stability is unchecked too.", "Hall_coefficient_at_295_K_for_assumed_scattering_1e-10_m3_C": {"r²SCAN": {"equal_mean_free_paths": {"field along a": 0.764, "field along b": -2.44, "field along c": -0.995, "mean": -0.891}, "equal_relaxation_times": {"field along a": 3.15, "field along b": -1.45, "field along c": -2.63, "mean": -0.311}}, "PBEsol": {"equal_mean_free_paths": {"field along a": 0.961, "field along b": -1.94, "field along c": -1.18, "mean": -0.717}, "equal_relaxation_times": {"field along a": 2.35, "field along b": -1.77, "field along c": -2.62, "mean": -0.677}}, "LAK": {"equal_mean_free_paths": {"field along a": 0.504, "field along b": -3.21, "field along c": -1.15, "mean": -1.28}, "equal_relaxation_times": {"field along a": 3.17, "field along b": -1.32, "field along c": -2.68, "mean": -0.278}}, "HSE06": {"equal_mean_free_paths": {"field along a": -0.205, "field along b": -2.5, "field along c": -0.854, "mean": -1.19}, "equal_relaxation_times": {"field along a": 3.28, "field along b": -2.03, "field along c": -2.82, "mean": -0.521}}, "r²SCAN with spin–orbit coupling": {"equal_mean_free_paths": {"field along a": 0.91, "field along b": -2.05, "field along c": -1.22, "mean": -0.785}, "equal_relaxation_times": {"field along a": 2.82, "field along b": -0.81, "field along c": -2.81, "mean": -0.265}}}, "its_mean_for_equal_paths": {"sign": "All 5 methods with a value have it negative, though they share that assumption.", "range_across_methods_1e-10_m3_C": 0.563, "as_percent_of_their_mean_size": 58.0}, "from_that_mean": {"r²SCAN": {"sign": "as of electrons", "Hall_density_1e22_per_cm3": 7.0, "Hall_density_per_atom": 1.7, "Hall_mobility_for_each_nm_of_path_cm2_V_s": 0.435}, "PBEsol": {"sign": "as of electrons", "Hall_density_1e22_per_cm3": 8.71, "Hall_density_per_atom": 2.12, "Hall_mobility_for_each_nm_of_path_cm2_V_s": 0.348}, "LAK": {"sign": "as of electrons", "Hall_density_1e22_per_cm3": 4.86, "Hall_density_per_atom": 1.18, "Hall_mobility_for_each_nm_of_path_cm2_V_s": 0.622}, "HSE06": {"sign": "as of electrons", "Hall_density_1e22_per_cm3": 5.27, "Hall_density_per_atom": 1.28, "Hall_mobility_for_each_nm_of_path_cm2_V_s": 0.592}, "r²SCAN with spin–orbit coupling": {"sign": "as of electrons", "Hall_density_1e22_per_cm3": 7.95, "Hall_density_per_atom": 1.93, "Hall_mobility_for_each_nm_of_path_cm2_V_s": 0.363}}, "by_band_in_r²SCAN_for_equal_paths": {"about": "The bands near the Fermi level, upwards in energy, but for those with next to no part. Two that a screw axis sticks together on a face of the zone count as one.", "bands": [{"percent_of_the_conductivity": 0.0, "part_of_the_mean_Hall_coefficient_1e-10_m3_C": 0.09}, {"percent_of_the_conductivity": 46.7, "part_of_the_mean_Hall_coefficient_1e-10_m3_C": 2.69}, {"percent_of_the_conductivity": 53.2, "part_of_the_mean_Hall_coefficient_1e-10_m3_C": -3.67}]}, "magnetoresistance": {"about": "The rise of the resistivity in a field, in % and to no finer than 0.001, for equal paths. It depends only on the field times the path. A mean is over fields and currents along x, y and z. These values have no lab check.", "transverse_mean": {"r²SCAN": {"100 T nm": 2.9, "1000 T nm": 61.0}, "PBEsol": {"100 T nm": 2.8, "1000 T nm": 61.0}, "LAK": {"100 T nm": 2.8, "1000 T nm": 60.0}, "HSE06": {"100 T nm": 3.0, "1000 T nm": 64.0}, "r²SCAN with spin–orbit coupling": {"100 T nm": 3.0, "1000 T nm": 73.0}}, "longitudinal_mean": {"r²SCAN": {"100 T nm": 1.6, "1000 T nm": 26.0}, "PBEsol": {"100 T nm": 1.6, "1000 T nm": 26.0}, "LAK": {"100 T nm": 1.5, "1000 T nm": 26.0}, "HSE06": {"100 T nm": 1.6, "1000 T nm": 28.0}, "r²SCAN with spin–orbit coupling": {"100 T nm": 1.2, "1000 T nm": 23.0}}, "in_r²SCAN_at_100_T_nm": {"field along x": {"current along x": 1.1, "current along y": 3.1, "current along z": 2.5}, "field along y": {"current along x": 2.4, "current along y": 2.2, "current along z": 3.9}, "field along z": {"current along x": 1.6, "current along y": 4.0, "current along z": 1.4}}}, "Fermi_surface": {"r²SCAN": {"rho_lambda_1e-16_ohm_m2": {"along a": 17.8, "along b": 26.9, "along c": 18.9, "mean": 20.5}, "mean_speed_1e5_m_s": 7.55, "ballistic_conductance_1e15_S_m2": {"(001)": 0.394, "(100)": 0.401, "(010)": 0.312, "(110)": 0.382, "(101)": 0.394, "(011)": 0.338, "(111)": 0.379}}, "PBEsol": {"rho_lambda_1e-16_ohm_m2": {"along a": 18.3, "along b": 27.1, "along c": 18.5, "mean": 20.6}, "mean_speed_1e5_m_s": 7.08, "ballistic_conductance_1e15_S_m2": {"(001)": 0.398, "(100)": 0.393, "(010)": 0.309, "(110)": 0.376, "(101)": 0.389, "(011)": 0.338, "(111)": 0.375}}, "LAK": {"rho_lambda_1e-16_ohm_m2": {"along a": 17.5, "along b": 26.9, "along c": 19.6, "mean": 20.6}, "mean_speed_1e5_m_s": 7.76, "ballistic_conductance_1e15_S_m2": {"(001)": 0.382, "(100)": 0.406, "(010)": 0.311, "(110)": 0.384, "(101)": 0.395, "(011)": 0.333, "(111)": 0.38}}, "HSE06": {"rho_lambda_1e-16_ohm_m2": {"along a": 17.2, "along b": 25.3, "along c": 19.1, "mean": 20.0}, "mean_speed_1e5_m_s": 8.39, "ballistic_conductance_1e15_S_m2": {"(001)": 0.395, "(100)": 0.415, "(010)": 0.329, "(110)": 0.395, "(101)": 0.404, "(011)": 0.344, "(111)": 0.389}}, "r²SCAN with spin–orbit coupling": {"rho_lambda_1e-16_ohm_m2": {"along a": 18.3, "along b": 30.0, "along c": 19.8, "mean": 21.6}, "mean_speed_1e5_m_s": 6.98, "ballistic_conductance_1e15_S_m2": {"(001)": 0.374, "(100)": 0.387, "(010)": 0.284, "(110)": 0.364, "(101)": 0.38, "(011)": 0.316, "(111)": 0.362}}}, "at_0_K": {"Hall_coefficient_1e-10_m3_C": {"r²SCAN": {"equal_mean_free_paths": {"field along a": 0.738, "field along b": -3.41, "field along c": -0.782, "mean": -1.15}, "equal_relaxation_times": {"field along a": 3.21, "field along b": -1.68, "field along c": -2.5, "mean": -0.323}}}, "largest_change_of_a_component_with_finer_meshes_and_sheets_in_r²SCAN": {"equal_mean_free_paths": {"1e-10_m3_C": 0.008, "percent_of_the_largest_component": 0.2}, "equal_relaxation_times": {"1e-10_m3_C": 0.009, "percent_of_the_largest_component": 0.3}}}, "copper_calculated_likewise": {"Hall_coefficient_at_295_K_1e-10_m3_C": {"with_the_phonons'_scattering": {"r²SCAN": -0.399, "PBEsol": -0.389, "RPBE": -0.477}, "equal_mean_free_paths": {"r²SCAN": -0.357, "PBEsol": -0.358, "LAK": -0.35, "HSE06": -0.375}, "equal_relaxation_times": {"r²SCAN": -0.452, "PBEsol": -0.453, "LAK": -0.444, "HSE06": -0.472}}, "transverse_magnetoresistance_at_100_T_nm_percent": {"r²SCAN": 0.027, "PBEsol": 0.027, "LAK": 0.027, "HSE06": 0.028}}, "structure_in_r²SCAN": {"conventional_cell": {"lengths_A": [4.6829, 7.746, 9.3894], "angles_deg": [90.0, 90.0, 90.0]}, "primitive_vectors_A": [[4.6829, 0.0, 0.0], [0.0, 7.746, 0.0], [0.0, 0.0, 9.3894]], "fractional_sites": [["K", 0.0, 0.0, 0.2362], ["K", 0.5, 0.5, 0.7638], ["Au", 0.0, 0.5, 0.4265], ["Au", 0.5, 0.0, 0.5735], ["Au", 0.0, 0.7864, 0.9162], ["Au", 0.0, 0.2136, 0.9162], ["Au", 0.5, 0.2864, 0.0838], ["Au", 0.5, 0.7136, 0.0838], ["Sn", 0.0, 0.5, 0.112], ["Sn", 0.5, 0.0, 0.888], ["Sn", 0.0, 0.7965, 0.6215], ["Sn", 0.0, 0.2035, 0.6215], ["Sn", 0.5, 0.2965, 0.3785], ["Sn", 0.5, 0.7035, 0.3785]]}, "notes_on_the_results": {"doubts": ["In HSE06 the program warned of a possible lower state, with a gap or unpaired spins, though true metals can get that warning too. None was searched for.", "In r²SCAN its bands' parts of the mean Hall coefficient for equal paths nearly cancel, so unequal scattering could change even its sign."]}, "run_times": ["r²SCAN relaxation of the crystal, with a search for lower electronic states, in our DFT code (14 atoms): 440 s on 32 vCPUs (Intel Xeon).", "r²SCAN Fermi sheets at 295 K, with their orbits in a magnetic field, in our DFT code, in which at least one calculation stopped for want of memory: 137 s on 16 vCPUs (AMD EPYC).", "r²SCAN Fermi sheets at 295 K, with their orbits in a magnetic field, in our DFT code (14 atoms): 67 s on 16 vCPUs (Intel Xeon).", "r²SCAN Fermi sheets at 0 K, with their orbits in a magnetic field, in our DFT code, 2 runs (14 atoms): 71 to 96 s each on 16 vCPUs (AMD EPYC, Intel Xeon).", "PBEsol Fermi sheets at 295 K, with their orbits in a magnetic field, in our DFT code, in which at least one calculation stopped for want of memory: 442 s on 16 vCPUs (Intel Xeon).", "PBEsol Fermi sheets at 295 K, with their orbits in a magnetic field, in our DFT code (14 atoms): 289 s on 16 vCPUs (Intel Xeon).", "LAK Fermi sheets at 295 K, with their orbits in a magnetic field, in our DFT code, in which at least one calculation stopped for want of memory: 272 s on 16 vCPUs (Intel Xeon).", "LAK Fermi sheets at 295 K, with their orbits in a magnetic field, in our DFT code (14 atoms): 68 s on 16 vCPUs (AMD EPYC).", "HSE06 Fermi sheets at 295 K, with their orbits in a magnetic field, in our DFT code, in which at least one calculation stopped for want of memory: 538 s on 16 vCPUs (Intel Xeon).", "HSE06 Fermi sheets at 295 K, with their orbits in a magnetic field, in our DFT code (14 atoms): 157 s on 16 vCPUs (AMD EPYC).", "r²SCAN with spin–orbit coupling Fermi sheets at 295 K, with their orbits in a magnetic field, in our DFT code, in which at least one calculation stopped for want of memory: 653 s on 16 vCPUs (Intel Xeon).", "r²SCAN with spin–orbit coupling Fermi sheets at 295 K, with their orbits in a magnetic field, in our DFT code (14 atoms): 185 s on 16 vCPUs (AMD EPYC).", "r²SCAN Fermi sheets at 295 K, for the sum over their triangles, in our DFT code (14 atoms): 343 s on 16 vCPUs (AMD EPYC).", "PBEsol Fermi sheets at 295 K, for the sum over their triangles, in our DFT code (14 atoms): 40 s on 16 vCPUs (AMD EPYC).", "LAK Fermi sheets at 295 K, for the sum over their triangles, in our DFT code (14 atoms): 72 s on 16 vCPUs (AMD EPYC).", "HSE06 Fermi sheets at 295 K, for the sum over their triangles, in our DFT code (14 atoms): 205 s on 16 vCPUs (AMD EPYC).", "r²SCAN with spin–orbit coupling Fermi sheets at 295 K, for the sum over their triangles, in our DFT code (14 atoms): 173 s on 16 vCPUs (AMD EPYC)."]}